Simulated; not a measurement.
{"material": "amorphous Si₇₉Al₂₁ oxide", "nominal_atomic_percent": {"Al": 7.25, "O": 65.46, "Si": 27.29}, "how_its_cells_were_made": "The learned potential PET-MAD-S 1.6 cooled 6 melts of about 100 atoms (starting temperature 3900 to 4400 K) at 86 to 97 K/ps, with its pressure corrected to DFT's, to 45% of their starting temperature, and then to 300 K in a few ps. VASP, in r²SCAN+rVV10 without spin, then relaxed each glass's atoms and volume at 0 K. Springs kept the hot anions from pairing. So fast a quench leaves more disorder than a real glass has, and the composition may really crystallise or unmix.", "cell": "Number 5 of 6. One cell's values scatter about the glass's.", "atoms_in_the_cell": {"Al": 8, "O": 66, "Si": 27}, "structure": {"method": "A learned potential's quench, last relaxed in r²SCAN+rVV10 by our DFT code.", "cubic_cell_side_angstrom": 11.446, "positions_angstrom": {"Al": [[3.11, 4.59, 4.76], [9.03, 11.23, 5.63], [1.9, 5.21, 9.47], [6.66, 8.7, 10.56], [11.15, 4.07, 4.27], [0.3, 1.43, 5.54], [4.34, 2.94, 1.18], [6.57, 5.82, 0.57]], "O": [[5.36, 0.08, 11.31], [0.68, 6.25, 10.01], [2.14, 3.79, 10.4], [4.39, 2.58, 10.96], [1.25, 0.09, 5.16], [1.29, 4.78, 7.92], [3.22, 7.73, 1.75], [9.34, 0.22, 3.97], [1.05, 2.82, 6.2], [11.21, 8.55, 9.4], [1.41, 4.19, 3.77], [3.53, 4.98, 6.4], [1.25, 6.95, 3.41], [0.32, 0.24, 2.74], [5.81, 4.8, 7.8], [2.71, 2.96, 1.77], [10.0, 8.73, 0.23], [2.36, 1.2, 9.8], [3.9, 3.08, 4.59], [9.39, 9.59, 5.92], [8.31, 4.95, 6.92], [9.86, 1.56, 1.68], [7.58, 7.38, 0.1], [10.59, 3.08, 8.01], [3.58, 5.81, 3.62], [0.25, 8.16, 5.59], [4.94, 1.78, 2.47], [5.05, 6.01, 11.25], [7.38, 10.3, 10.28], [10.02, 5.18, 3.61], [3.67, 5.79, 8.97], [7.0, 2.6, 7.0], [11.41, 0.76, 8.82], [10.31, 0.9, 6.47], [6.26, 0.72, 8.8], [1.99, 5.45, 1.5], [9.26, 6.97, 5.58], [5.19, 10.57, 2.32], [10.89, 2.27, 4.13], [9.63, 3.15, 11.05], [7.46, 4.47, 0.03], [3.76, 3.19, 8.46], [0.34, 1.72, 11.3], [1.53, 9.48, 3.52], [9.6, 6.22, 1.28], [3.25, 10.04, 0.52], [10.46, 6.44, 7.82], [0.04, 3.6, 1.6], [3.23, 7.76, 10.5], [7.41, 1.7, 10.94], [5.56, 8.9, 0.41], [6.51, 3.3, 4.02], [7.87, 3.69, 9.15], [10.81, 4.7, 6.0], [5.23, 0.77, 4.56], [8.75, 1.19, 8.5], [5.56, 4.14, 1.71], [1.11, 8.47, 0.38], [5.71, 7.76, 9.39], [7.55, 0.16, 6.41], [7.32, 5.74, 2.49], [0.49, 10.68, 10.76], [8.43, 3.69, 2.33], [10.41, 8.46, 3.63], [9.55, 6.64, 10.14], [2.95, 0.17, 3.16]], "Si": [[9.22, 7.29, 0.12], [3.17, 2.65, 9.92], [11.42, 9.16, 10.91], [9.0, 5.26, 2.41], [2.58, 6.52, 2.58], [6.87, 4.09, 2.64], [10.89, 6.95, 9.29], [4.85, 10.27, 0.74], [4.53, 0.28, 3.16], [5.19, 2.35, 4.11], [7.32, 1.12, 7.64], [0.86, 0.7, 10.18], [10.38, 1.02, 3.09], [1.52, 11.07, 3.65], [0.3, 3.84, 7.17], [7.23, 4.03, 7.73], [8.04, 3.21, 10.68], [4.51, 6.89, 10.02], [10.24, 1.48, 8.03], [2.72, 8.5, 0.41], [9.63, 5.8, 6.61], [6.67, 0.33, 10.34], [0.57, 8.27, 3.97], [10.08, 8.34, 5.26], [4.2, 4.62, 7.8], [1.57, 4.0, 2.06], [10.67, 2.52, 0.65]]}}, "density": {"method": "The volume that VASP's r²SCAN+rVV10 gave after the learned potential's quench.", "known_error": "It was 4% from the measured density (root mean square) in 45 oxide glasses and dense films.", "g_per_cm3": 2.25}, "thermal_conductivity": {"method": "Calculated by the harmonic theory of Allen and Feldman, in r²SCAN+rVV10 without spin, by our plane-wave PAW DFT code. That relaxed the cell's atoms again at its volume, to 0.003 eV/Å, and found its force constants by perturbation theory, at 500 eV and Γ. They were interpolated to 4×4×4 wavevectors, with the long-ranged forces of the Born charges. A mode's diffusivity sums its couplings to the others by the heat flux, and we gave that sum's delta function a Gaussian's standard deviation of 1.5 meV, which is four spacings of the lower half of the modes. The modes have Bose–Einstein statistics, and the structure is frozen at every temperature. Anharmonicity, the long free paths of sound waves, any electrons' heat and a film's interfaces are left out.", "known_error": "It usually reads low, and it failed its check on films. For about 55 bulk oxide glasses at room temperature, it gave a median 0.8 of the measured value, and 0.65 to 1.1 for eight in ten. About a quarter of those were measured as diffusivities, which we multiplied by our own heat capacities. For 19 oxide and nitride films the median was 0.8 too, but that range was 0.5 to 1.6, and it predicted the changes between one laboratory's films no better than assuming none. In–Zn and In–Ga–Zn oxides read 0.45 to 0.75, and no oxide of Hf or Zr could be checked. Other temperatures are nearly unchecked, and the cold values can be much lower still, as Si₃N₄'s was at 100 K.", "at_300_k_w_per_m_k": 0.81, "along_x_y_and_z_at_300_k_w_per_m_k": [0.81, 0.89, 0.731], "by_temperature_w_per_m_k": {"100 K": 0.395, "150 K": 0.552, "200 K": 0.664, "250 K": 0.747, "300 K": 0.81, "400 K": 0.897, "500 K": 0.953, "600 K": 0.989}}, "dielectric_response": {"method": "Perturbation theory in r²SCAN+rVV10 by our DFT code, on a shifted 2×2×2 mesh, with the ions' part from the harmonic modes at Γ. One soft mode can dominate that part in a cell.", "known_error": "These weren't themselves checked against measurements. In 356 oxide cells both constants were a median 2% above those of a method in VASP, whose static constant erred by about 25% against measured oxides. That one was 1.6 to 1.8 times too high for five of nine films with much La or Zr, and only 0.4 to 0.6 of the four highest measured constants, those of Nb₂O₅, SrTa₂O₆, LaLuO₃ and a bismuth borate.", "electronic_dielectric_constant": 2.18, "static_dielectric_constant": 4.3, "mean_born_charges_e": {"Al": 2.65, "O": -1.59, "Si": 3.09}}, "run_times": ["r²SCAN+rVV10 relaxation, perturbation theory with a field and Allen–Feldman sums in our DFT code (101 atoms): 800 s on 16 vCPUs (AMD EPYC)."]}